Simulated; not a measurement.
{"formula": "Sc2Se3", "space_group": "C2/c", "property": "electric field gradients and quadrupole couplings", "method": {"name": "r²SCAN", "program": "dft", "known_error": "In our tests on 74 crystals, 83 quadrupole couplings of various elements lay typically 10% from the measured ones, and within 25% four times in five, though small ones can be far off."}, "notes": ["The gradients are for atoms at rest. Vzz is the tensor's principal value of largest size. A coupling is the size of eQVzz/h, for the isotope's tabulated quadrupole moment Q (Stone, IAEA, INDC(NDS)-0833, 2021). A site's number counts its element's sites in the structure's order."], "caution": "The crystal's structure or ground state is in some doubt; see the notes after the results.", "structure": {"cell": {"a": 6.744, "b": 11.489, "c": 6.634, "beta": 109.78}, "sites": [["Sc", "4e", 0, 0.2464, 0.25], ["Sc", "4e", 0, 0.5876, 0.25], ["Se", "4c", 0.25, 0.25, 0], ["Se", "8f", 0.2371, 0.4135, 0.5006]], "relaxed_in": "r²SCAN", "starting_structure": "a calculated one from the Alexandria database"}, "values": {"sites": {"Sc1": {"Vzz_1e21_V_per_m2": 1.44, "asymmetry": 0.02, "Vzz_axis": "towards a neighbouring Se", "isotope": "45Sc", "quadrupole_coupling_size_MHz": 7.66, "highest_NQR_line_MHz": 1.64}, "Sc2": {"Vzz_1e21_V_per_m2": -2.6, "asymmetry": 0.04, "Vzz_axis": "towards a neighbouring Se", "isotope": "45Sc", "quadrupole_coupling_size_MHz": 13.8, "highest_NQR_line_MHz": 2.97}, "Se1": {"Vzz_1e21_V_per_m2": -9.58, "asymmetry": 0.26}, "Se2": {"Vzz_1e21_V_per_m2": 3.85, "asymmetry": 0.54}}}, "ground_state": {"method": "r²SCAN", "program": "dft", "energy_above_hull_meV_per_atom": 35, "magnetic_order": "none"}, "notes_on_the_results": {"notes": ["The remaining notes are on the crystal's structure and ground state.", "The crystal lies 35 meV per atom above another structure of this formula, one from the Materials Project in space group Fddd.", "At its size, the gap in r²SCAN is typically 20 to 40% too narrow, by our tests, and can be under half the real one."]}, "run_times": {"this_property": ["r²SCAN single point with electric field gradients (10 atoms, 180 k-points): 18 s on 4 vCPUs (AMD EPYC)."]}}